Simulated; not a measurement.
{"formula": "KMgCl3·6H2O", "space_group": "C2/c", "property": "spin–orbit splittings at the band edges", "method": {"name": "r²SCAN with spin–orbit coupling", "program": "dft", "known_error": "In our tests on 11 semiconductors with no atom heavier than tellurium, r²SCAN's split-off energies were typically 5% under the measured ones (in Carrier and Wei, arXiv:cond-mat/0403409), while its gaps are usually too narrow, and its spin splittings have had only one test against measurement (Sakano et al., arXiv:1205.3005)."}, "notes": ["The bands, and so the gap, were made self-consistent with spin–orbit coupling, with no atom moved.", "The crystal has an inversion, which with time reversal keeps every level twofold, so no band's spins are split.", "Coordinates of k are in the reciprocal axes of the conventional cell.", "The remaining notes are on the crystal's structure and ground state.", "The gap in r²SCAN is typically 20 to 30% too narrow, by our tests."], "structure": {"cell": {"a": 9.24, "b": 9.476, "c": 13.191, "beta": 90.04}, "sites": [["K", "4e", 0, 0.4971, 0.25], ["Mg", "4a", 0, 0, 0], ["O", "8f", 0.0847, 0.0114, 0.6434], ["O", "8f", 0.0979, 0.1876, 0.465], ["O", "8f", 0.1812, 0.1066, 0.9519], ["H", "8f", 0.065, 0.2824, 0.4818], ["H", "8f", 0.1209, 0.0702, 0.1803], ["H", "8f", 0.1306, 0.0936, 0.6739], ["H", "8f", 0.158, 0.1979, 0.4049], ["H", "8f", 0.1951, 0.157, 0.8883], ["H", "8f", 0.2226, 0.4178, 0.0239], ["Cl", "4b", 0, 0.5, 0], ["Cl", "8f", 0.2501, 0.2624, 0.7465]], "relaxed_in": "r²SCAN", "starting_structure": "a calculated one from the Open Quantum Materials Database"}, "values": {"r²SCAN_gap_without_the_coupling_eV": 5.93, "r²SCAN_gap_with_the_coupling_eV": 5.92, "valence_top_at": "near k = (0, 0.33, 0)", "conduction_bottom_at": "Γ", "valence_spin_splitting_meV": 0, "valence_spin_splitting_coefficient_α_eV_Å": 0, "conduction_spin_splitting_meV": 0, "conduction_spin_splitting_coefficient_α_eV_Å": 0}, "ground_state": {"method": "r²SCAN", "program": "dft", "energy_above_hull_meV_per_atom": 0, "magnetic_order": "none"}, "notes_on_the_results": {"notes": ["Without the coupling, neither edge is a threefold level that lies clear of the other bands, so no split-off energy is given."]}, "run_times": {"this_property": ["r²SCAN+SOC single point with band energies (46 atoms, 16 k-points, with a search for the band edges over many further k-points): 20 s on 16 vCPUs (Intel Xeon)."]}}